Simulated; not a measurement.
{"material": "KTaO₃/NaTaO₃ on SrTiO₃(001)", "family": "junctions of perovskite oxides", "design": {"substrate": "SrTiO3", "face": "001", "first": "KTaO3", "second": "NaTaO3"}, "junction": "KTaO₃/NaTaO₃ on SrTiO₃(001)", "structure": "perovskite", "substrate": "SrTiO₃", "face": "(001)", "method": {"program": "dft", "version": "0.2.0 for most permittivities and relaxations of superlattices", "settings": "PAW at 520 eV. Each layer is relaxed in r²SCAN as a strained bulk crystal. Its band edges are those of a dielectric-dependent hybrid, which is PBE0 with its share of exact exchange set once to the inverse of the layer's electronic permittivity in r²SCAN. r²SCAN adds the shifts from a finer k-mesh and from spin–orbit coupling. The potentials at the atoms of an r²SCAN superlattice line up the two layers, whose middles are held while the interfaces relax, and the barriers are the mean of its two interfaces'."}, "check_against_measurements": {"summary": "The barrier for holes was compared with five measured junctions (Schafranek et al., 2011; Treske et al., 2015; Baniecki et al., 2017; Kim et al., 2019; Hoffmann et al., 2026), which are too few for a verdict. Two of the five are photoemission values that their authors think 0.3 and 0.4 eV too small, and two more junctions were left out since laboratories disagree. Its mean error was 0.58 eV in a value, more than the measured values' mean size of 0.34 eV, and 0.43 eV in a change between two junctions, which beats predicting no change (0.73 eV) only through one of the five. Two barriers calculated as 1.1 eV were measured as 0.16 and 0.30 eV, and one calculated as −0.54 eV as 0.15 eV. HSE06, which hadn't been chosen beforehand, did better on the same five, with 0.37 eV in a value and 0.16 eV in a change. The barrier for electrons did worse than predicting no change, with a mean error of 1.2 eV on six junctions, whose values were derived from valence offsets and gaps, or from tunnelling fits that their authors call underestimates (Kim et al., 2017 and 2019; Cho et al., 2021). Alloys and the gaps are unchecked.", "properties": {"barrier for holes": {"bar": "missed, with too few cases, an error in a change of 0.43 eV, against a bar of 0.35 and 0.73 for predicting no change, and an error in a value of 0.58 eV, against a bar of 0.17", "least_change_taken_as_resolved": "0.75 eV"}}, "failed": {"barrier for electrons": "an error in a change of 0.83 eV, against a bar of 0.13 and 0.27 for predicting no change"}}, "warnings": "An alloy is one small ordered cell, the interfaces are undoped, and the atoms don't vibrate. Whether a layer could be grown, or would relax its strain, separate or take another structure, is untested. Each bulk layer keeps a centre of inversion, so a ferroelectric is calculated unpolarised. The superlattice's free planes can polarise. In five junctions with a titanate, barring their moves in the plane changed the r²SCAN line-up by up to 0.05 eV. Relaxed in the DFT code's r²SCAN, eleven alloys' lattice constants lay from 0.1% below to 0.8% above the interpolated ones, so an alloy's strains can be out by that much. Two B cations in equal amounts are in rock-salt order, whose gap may be far from a random alloy's. The layers share an AO plane at one interface and a BO₂ plane at the other, and the barriers are the mean of the two. Those planes leave no charge even where the cations' valences differ, so any electron gas is left out.", "definitions": "The barrier for electrons is the second layer's conduction edge less the first's, and that for holes is the first's valence edge less the second's. Of the four methods, the last is the result, and the only one that the check against measurements speaks of. The substrate only sets the lattice in the plane. Strain is positive under tension, against a lattice that in an alloy is interpolated linearly between calculated ones.", "barriers_from_the_first_layer_into_the_second_eV": {"r²SCAN": {"electrons": 0.394, "holes": 0.091}, "HSE06": {"electrons": 0.425, "holes": 0.083}, "dielectric-dependent hybrid": {"electrons": 0.44, "holes": 0.114}, "that hybrid with spin–orbit coupling": {"electrons": 0.478, "holes": 0.12}}, "calculated_alignment": "straddling (type I)", "layers": [{"material": "KTaO₃", "is_an_ordered_model_of_an_alloy": false, "strains_along_the_cell_vectors_in_the_plane_percent": [-2.11, -2.11], "principal_strains_in_the_plane_percent": [-2.11, -2.11], "strain_along_the_growth_percent": 0.8, "mean_bonds_A": {"Ta–O": 1.972}, "mean_B_O_B_angles_degrees": {"in the plane": 179.8, "across the plane": 180.0}, "electronic_permittivity_r2scan": 4.86, "share_of_exact_exchange": 0.206, "orbitals_of_the_edges_r2scan": {"valence": {"O 2p": 0.999}, "conduction": {"Ta 5d": 1.0}}, "gap_eV": {"r²SCAN": 2.68, "HSE06": 3.64, "dielectric-dependent hybrid": 3.999, "that hybrid with spin–orbit coupling": 3.854}, "structure_before_relaxing_A": {"symbols": ["O", "O", "O", "O", "O", "O", "O", "O", "O", "O", "O", "O", "Ta", "Ta", "Ta", "Ta", "K", "K", "K", "K"], "cell": [[5.524, 0.0, 0.0], [0.0, 5.524, 0.0], [0.0, 0.0, 8.082705]], "positions": [[1.2429, 1.5191, -0.202078], [4.0049, 1.2429, 0.202078], [1.5191, 4.2811, -0.202078], [4.2811, 4.0049, 0.202078], [0.276186, 0.0, 2.020676], [2.485814, 2.762, 2.020676], [1.2429, 1.5191, 4.24343], [4.0049, 1.2429, 3.839274], [1.5191, 4.2811, 4.24343], [4.2811, 4.0049, 3.839274], [-0.276186, 0.0, 6.062029], [3.038186, 2.762, 6.062029], [0.0, 0.0, 0.0], [2.762, 2.762, 0.0], [0.0, 0.0, 4.041352], [2.762, 2.762, 4.041352], [2.762, 0.0, 2.020676], [0.0, 2.762, 2.020676], [2.762, 0.0, 6.062029], [0.0, 2.762, 6.062029]]}, "structure_after_relaxing_A": {"symbols": ["O", "O", "O", "O", "O", "O", "O", "O", "O", "O", "O", "O", "Ta", "Ta", "Ta", "Ta", "K", "K", "K", "K"], "cell": [[5.524, 0.0, 0.0], [0.0, 5.524, 0.0], [0.0, 0.0, 8.043456]], "positions": [[1.378832, 1.383162, 8.042561], [4.140832, 1.378838, 0.000896], [1.383168, 4.145162, 8.042561], [4.145168, 4.140838, 0.000896], [0.00083, 0.000186, 2.010864], [2.76117, 2.762186, 2.010864], [1.378832, 1.383162, 4.022624], [4.140832, 1.378838, 4.020832], [1.383168, 4.145162, 4.022624], [4.145168, 4.140838, 4.020832], [5.52317, -0.000186, 6.032592], [2.76283, 2.761814, 6.032592], [0.0, 0.0, -0.0], [2.762, 2.762, -0.0], [0.0, 0.0, 4.021728], [2.762, 2.762, 4.021728], [2.761977, -3e-06, 2.010864], [2.3e-05, 2.761997, 2.010864], [2.762023, 3e-06, 6.032592], [-2.3e-05, 2.762003, 6.032592]]}}, {"material": "NaTaO₃", "is_an_ordered_model_of_an_alloy": false, "strains_along_the_cell_vectors_in_the_plane_percent": [0.62, 0.62], "principal_strains_in_the_plane_percent": [0.62, 0.62], "strain_along_the_growth_percent": -0.06, "mean_bonds_A": {"Ta–O": 1.984}, "mean_B_O_B_angles_degrees": {"in the plane": 158.7, "across the plane": 157.6}, "electronic_permittivity_r2scan": 4.75, "share_of_exact_exchange": 0.211, "orbitals_of_the_edges_r2scan": {"valence": {"O 2p": 0.993}, "conduction": {"O 2p": 0.014, "Ta 5d": 0.986}}, "gap_eV": {"r²SCAN": 3.165, "HSE06": 4.148, "dielectric-dependent hybrid": 4.553, "that hybrid with spin–orbit coupling": 4.452}, "structure_before_relaxing_A": {"symbols": ["O", "O", "O", "O", "O", "O", "O", "O", "O", "O", "O", "O", "Ta", "Ta", "Ta", "Ta", "Na", "Na", "Na", "Na"], "cell": [[5.524, 0.0, 0.0], [0.0, 5.524, 0.0], [0.0, 0.0, 7.736289]], "positions": [[1.2429, 1.5191, -0.193383], [4.0049, 1.2429, 0.193383], [1.5191, 4.2811, -0.193383], [4.2811, 4.0049, 0.193383], [0.276234, 0.0, 1.934072], [2.485766, 2.762, 1.934072], [1.2429, 1.5191, 4.061527], [4.0049, 1.2429, 3.674761], [1.5191, 4.2811, 4.061527], [4.2811, 4.0049, 3.674761], [-0.276234, 0.0, 5.802216], [3.038234, 2.762, 5.802216], [0.0, 0.0, 0.0], [2.762, 2.762, 0.0], [0.0, 0.0, 3.868144], [2.762, 2.762, 3.868144], [2.762, 0.0, 1.934072], [0.0, 2.762, 1.934072], [2.762, 0.0, 5.802216], [0.0, 2.762, 5.802216]]}, "structure_after_relaxing_A": {"symbols": ["O", "O", "O", "O", "O", "O", "O", "O", "O", "O", "O", "O", "Ta", "Ta", "Ta", "Ta", "Na", "Na", "Na", "Na"], "cell": [[5.524, 0.0, 0.0], [0.0, 5.524, 0.0], [0.0, 0.0, 7.760217]], "positions": [[1.204579, 1.555827, 7.489258], [3.966579, 1.206173, 0.270959], [1.557421, 4.317827, 7.489258], [4.319421, 3.968173, 0.270959], [0.378922, 0.065236, 1.940054], [2.383078, 2.827236, 1.940054], [1.204579, 1.555827, 4.151068], [3.966579, 1.206173, 3.609149], [1.557421, 4.317827, 4.151068], [4.319421, 3.968173, 3.609149], [5.145078, -0.065236, 5.820163], [3.140922, 2.696764, 5.820163], [0.0, 0.0, 0.0], [2.762, 2.762, 0.0], [0.0, 0.0, 3.880108], [2.762, 2.762, 3.880108], [2.784828, -0.115817, 1.940054], [-0.022828, 2.646183, 1.940054], [2.739172, 0.115817, 5.820163], [0.022828, 2.877817, 5.820163]]}}], "superlattice": {"thicknesses_A": {"KTaO₃": 22.1, "NaTaO₃": 25.2}, "atoms_held": [1, 3, 6, 8, 11, 14, 17, 20, 23, 26, 29, 31, 34, 36, 39, 42, 45, 48, 51, 53, 56, 59, 63, 66, 70, 73, 76, 79, 82, 85, 89, 92, 95, 98, 102, 105, 108, 111, 115, 118], "structure_before_relaxing_A": {"symbols": ["O", "O", "O", "O", "O", "O", "O", "O", "O", "O", "O", "O", "O", "O", "O", "O", "O", "O", "O", "O", "O", "O", "O", "O", "O", "O", "O", "O", "O", "O", "O", "O", "O", "Ta", "Ta", "Ta", "Ta", "Ta", "Ta", "Ta", "Ta", "Ta", "Ta", "Ta", "K", "K", "K", "K", "K", "K", "K", "K", "K", "K", "K", "O", "O", "O", "O", "O", "O", "O", "O", "O", "O", "O", "O", "O", "O", "O", "O", "O", "O", "O", "O", "O", "O", "O", "O", "O", "O", "O", "O", "O", "O", "O", "O", "O", "O", "O", "O", "O", "O", "O", "Ta", "Ta", "Ta", "Ta", "Ta", "Ta", "Ta", "Ta", "Ta", "Ta", "Ta", "Ta", "Ta", "Na", "Na", "Na", "Na", "Na", "Na", "Na", "Na", "Na", "Na", "Na", "Na", "Na"], "cell": [[5.524, 0.0, 0.0], [0.0, 5.524, 0.0], [0.0, 0.0, 47.340209]], "positions": [[1.378832, 1.383162, 47.339314], [1.378832, 1.383162, 8.042561], [1.378832, 1.383162, 16.086017], [4.140832, 1.378838, 8.044352], [4.140832, 1.378838, 16.087808], [1.383168, 4.145162, 47.339314], [1.383168, 4.145162, 8.042561], [1.383168, 4.145162, 16.086017], [4.145168, 4.140838, 8.044352], [4.145168, 4.140838, 16.087808], [0.00083, 0.000186, 2.010864], [0.00083, 0.000186, 10.05432], [0.00083, 0.000186, 18.097776], [2.76117, 2.762186, 2.010864], [2.76117, 2.762186, 10.05432], [2.76117, 2.762186, 18.097776], [1.378832, 1.383162, 4.022624], [1.378832, 1.383162, 12.06608], [1.378832, 1.383162, 20.109536], [4.140832, 1.378838, 4.020832], [4.140832, 1.378838, 12.064288], [4.140832, 1.378838, 20.107744], [1.383168, 4.145162, 4.022624], [1.383168, 4.145162, 12.06608], [1.383168, 4.145162, 20.109536], [4.145168, 4.140838, 4.020832], [4.145168, 4.140838, 12.064288], [4.145168, 4.140838, 20.107744], [5.52317, 5.523814, 6.032592], [5.52317, 5.523814, 14.076048], [2.76283, 2.761814, 6.032592], [2.76283, 2.761814, 14.076048], [2.76283, 2.761814, 22.119504], [0.0, 0.0, -0.0], [0.0, 0.0, 8.043456], [0.0, 0.0, 16.086912], [2.762, 2.762, 8.043456], [2.762, 2.762, 16.086912], [0.0, 0.0, 4.021728], [0.0, 0.0, 12.065184], [0.0, 0.0, 20.10864], [2.762, 2.762, 4.021728], [2.762, 2.762, 12.065184], [2.762, 2.762, 20.10864], [2.761977, 5.523997, 2.010864], [2.761977, 5.523997, 10.05432], [2.761977, 5.523997, 18.097776], [2.3e-05, 2.761997, 2.010864], [2.3e-05, 2.761997, 10.05432], [2.3e-05, 2.761997, 18.097776], [2.762023, 3e-06, 6.032592], [2.762023, 3e-06, 14.076048], [5.523977, 2.762003, 6.032592], [5.523977, 2.762003, 14.076048], [5.523977, 2.762003, 22.119504], [1.204579, 1.555827, 23.788599], [1.204579, 1.555827, 31.548816], [1.204579, 1.555827, 39.309033], [3.966579, 1.206173, 24.330517], [3.966579, 1.206173, 32.090734], [3.966579, 1.206173, 39.850951], [3.966579, 1.206173, 0.270959], [1.557421, 4.317827, 23.788599], [1.557421, 4.317827, 31.548816], [1.557421, 4.317827, 39.309033], [4.319421, 3.968173, 24.330517], [4.319421, 3.968173, 32.090734], [4.319421, 3.968173, 39.850951], [4.319421, 3.968173, 0.270959], [0.378922, 0.065236, 25.999612], [0.378922, 0.065236, 33.759829], [0.378922, 0.065236, 41.520046], [2.383078, 2.827236, 25.999612], [2.383078, 2.827236, 33.759829], [2.383078, 2.827236, 41.520046], [1.204579, 1.555827, 28.210626], [1.204579, 1.555827, 35.970843], [1.204579, 1.555827, 43.73106], [3.966579, 1.206173, 27.668707], [3.966579, 1.206173, 35.428924], [3.966579, 1.206173, 43.189141], [1.557421, 4.317827, 28.210626], [1.557421, 4.317827, 35.970843], [1.557421, 4.317827, 43.73106], [4.319421, 3.968173, 27.668707], [4.319421, 3.968173, 35.428924], [4.319421, 3.968173, 43.189141], [5.145078, 5.458764, 22.119504], [5.145078, 5.458764, 29.879721], [5.145078, 5.458764, 37.639938], [5.145078, 5.458764, 45.400155], [3.140922, 2.696764, 29.879721], [3.140922, 2.696764, 37.639938], [3.140922, 2.696764, 45.400155], [0.0, 0.0, 24.059558], [0.0, 0.0, 31.819775], [0.0, 0.0, 39.579992], [2.762, 2.762, 24.059558], [2.762, 2.762, 31.819775], [2.762, 2.762, 39.579992], [2.762, 2.762, 0.0], [0.0, 0.0, 27.939666], [0.0, 0.0, 35.699883], [0.0, 0.0, 43.4601], [2.762, 2.762, 27.939666], [2.762, 2.762, 35.699883], [2.762, 2.762, 43.4601], [2.784828, 5.408183, 25.999612], [2.784828, 5.408183, 33.759829], [2.784828, 5.408183, 41.520046], [5.501172, 2.646183, 25.999612], [5.501172, 2.646183, 33.759829], [5.501172, 2.646183, 41.520046], [2.739172, 0.115817, 22.119504], [2.739172, 0.115817, 29.879721], [2.739172, 0.115817, 37.639938], [2.739172, 0.115817, 45.400155], [0.022828, 2.877817, 29.879721], [0.022828, 2.877817, 37.639938], [0.022828, 2.877817, 45.400155]]}, "structure_after_relaxing_A": {"symbols": ["O", "O", "O", "O", "O", "O", "O", "O", "O", "O", "O", "O", "O", "O", "O", "O", "O", "O", "O", "O", "O", "O", "O", "O", "O", "O", "O", "O", "O", "O", "O", "O", "O", "Ta", "Ta", "Ta", "Ta", "Ta", "Ta", "Ta", "Ta", "Ta", "Ta", "Ta", "K", "K", "K", "K", "K", "K", "K", "K", "K", "K", "K", "O", "O", "O", "O", "O", "O", "O", "O", "O", "O", "O", "O", "O", "O", "O", "O", "O", "O", "O", "O", "O", "O", "O", "O", "O", "O", "O", "O", "O", "O", "O", "O", "O", "O", "O", "O", "O", "O", "O", "Ta", "Ta", "Ta", "Ta", "Ta", "Ta", "Ta", "Ta", "Ta", "Ta", "Ta", "Ta", "Ta", "Na", "Na", "Na", "Na", "Na", "Na", "Na", "Na", "Na", "Na", "Na", "Na", "Na"], "cell": [[5.524, 0.0, 0.0], [0.0, 5.524, 0.0], [0.0, 0.0, 47.340209]], "positions": [[1.269907, 1.490614, 47.204015], [1.378832, 1.383162, 8.042561], [1.379293, 1.381695, 16.07303], [4.140832, 1.378838, 8.044352], [4.142004, 1.381268, 16.096414], [1.492871, 4.252928, 47.203258], [1.383168, 4.145162, 8.042561], [1.380148, 4.143472, 16.067414], [4.145168, 4.140838, 8.044352], [4.142038, 4.143107, 16.092219], [0.072685, -0.002298, 2.023606], [0.00083, 0.000186, 10.05432], [0.033585, -0.00879, 18.087458], [2.68951, 2.760197, 2.023474], [2.76117, 2.762186, 10.05432], [2.721867, 2.768333, 18.087184], [1.386848, 1.370436, 4.058535], [1.378832, 1.383162, 12.06608], [1.407172, 1.355501, 20.157307], [4.147801, 1.381037, 4.005433], [4.140832, 1.378838, 12.064288], [4.158107, 1.394385, 20.024268], [1.37509, 4.132328, 4.058734], [1.383168, 4.145162, 12.06608], [1.388307, 4.149496, 20.174244], [4.138135, 4.143148, 4.005568], [4.145168, 4.140838, 12.064288], [4.1356, 4.152186, 20.059237], [5.511581, 5.521865, 6.038053], [5.52317, 5.523814, 14.076048], [2.774478, 2.75984, 6.038022], [2.76283, 2.761814, 14.076048], [2.87787, 2.70802, 22.078276], [-0.014549, 0.014257, 0.013327], [0.0, 0.0, 8.043456], [0.002262, -6e-06, 16.080462], [2.762, 2.762, 8.043456], [2.759218, 2.763026, 16.081268], [0.004508, -0.00596, 4.029746], [0.0, 0.0, 12.065184], [-0.008451, 0.009936, 20.092593], [2.75783, 2.756082, 4.029632], [2.762, 2.762, 12.065184], [2.767366, 2.768659, 20.094142], [2.763698, 5.511421, 2.034725], [2.761977, 5.523997, 10.05432], [2.762669, 5.526615, 18.089147], [-0.001634, 2.749287, 2.03484], [2.3e-05, 2.761997, 10.05432], [-0.001088, 2.765383, 18.085965], [2.762897, -0.002821, 6.038366], [2.762023, 3e-06, 14.076048], [5.523166, 2.759129, 6.038383], [5.523977, 2.762003, 14.076048], [5.534076, 2.781427, 22.05884], [1.229771, 1.558584, 23.983051], [1.204579, 1.555827, 31.548816], [1.200465, 1.560917, 39.310097], [3.996992, 1.22645, 24.236521], [3.966579, 1.206173, 32.090734], [3.957491, 1.19893, 39.843907], [4.027397, 1.263575, 0.115213], [1.61202, 4.363351, 23.842136], [1.557421, 4.317827, 31.548816], [1.561278, 4.322693, 39.309418], [4.342712, 3.972786, 24.245993], [4.319421, 3.968173, 32.090734], [4.328269, 3.961039, 39.843869], [4.259388, 4.025296, 0.114453], [0.322583, 0.007425, 26.009793], [0.378922, 0.065236, 33.759829], [0.362559, 0.072677, 41.513292], [2.458122, 2.873198, 26.007372], [2.383078, 2.827236, 33.759829], [2.399833, 2.835839, 41.513434], [1.19891, 1.565923, 28.178026], [1.204579, 1.555827, 35.970843], [1.165132, 1.606811, 43.685229], [3.951893, 1.184245, 27.676526], [3.966579, 1.206173, 35.428924], [3.944897, 1.195965, 43.223655], [1.57597, 4.3279, 28.219133], [1.557421, 4.317827, 35.970843], [1.597257, 4.368671, 43.686218], [4.354148, 3.937733, 27.72177], [4.319421, 3.968173, 35.428924], [4.341682, 3.957939, 43.224471], [5.353332, 5.543701, 22.08115], [5.148048, 5.468897, 29.886016], [5.145078, 5.458764, 37.639938], [5.250514, 5.482304, 45.400761], [3.138875, 2.680666, 29.886523], [3.140922, 2.696764, 37.639938], [3.03598, 2.718967, 45.40078], [0.033034, -0.020506, 24.05949], [0.0, 0.0, 31.819775], [-0.003058, 0.008892, 39.574726], [2.762496, 2.751847, 24.064706], [2.762, 2.762, 31.819775], [2.765178, 2.770925, 39.574649], [2.775988, 2.776332, 0.013045], [-0.004128, 0.019664, 27.949333], [0.0, 0.0, 35.699883], [0.013955, -0.015979, 43.451664], [2.777731, 2.788854, 27.950921], [2.762, 2.762, 35.699883], [2.749496, 2.746004, 43.45141], [2.76895, 5.43494, 25.972383], [2.784828, 5.408183, 33.759829], [2.779486, 5.405786, 41.523592], [5.532793, 2.670446, 26.004791], [5.501172, 2.646183, 33.759829], [5.507003, 2.643902, 41.523696], [2.787809, 0.042227, 22.053657], [2.743465, 0.129666, 29.885314], [2.739172, 0.115817, 37.639938], [2.774843, 0.077047, 45.42059], [0.026832, 2.884767, 29.875393], [0.022828, 2.877817, 37.639938], [-0.012168, 2.839046, 45.420735]]}}, "run_times": ["r²SCAN relaxation of a strained layer in the DFT code, 4 runs (20 atoms): 19 to 55 s each on 16 vCPUs (AMD EPYC).", "r²SCAN bands and permittivity of a strained layer in the DFT code, 2 runs (20 atoms): 45 to 101 s each on 16 vCPUs (AMD EPYC, Intel Xeon).", "r²SCAN, HSE06, dielectric-dependent hybrid and spin–orbit levels of a strained layer in the DFT code, 2 runs (20 atoms): 133 to 190 s each on 16 vCPUs (AMD EPYC, Intel Xeon).", "r²SCAN relaxation of the superlattice (120 atoms): 451 s on 16 vCPUs (Intel Xeon)."]}